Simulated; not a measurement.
{"formula": "Bi2Se2S", "space_group": "Pnma", "property": "point defect", "of": {"defect": "S vacancy"}, "method": {"name": "HSE06 supercell at one k-point, with the atoms held where r²SCAN+rVV10 left them after a search in PBEsol, and corrected for its size", "program": "VASP 6.6.1, with our DFT code for the band gap and the permittivities, and pydefect 0.10.1 for the correction", "known_error": "Seven anion vacancies' levels were 0.5 eV from measured ones on average."}, "notes": ["Charges from +2 to −2 were calculated, in a supercell of 60 atoms whose images lie 11.4 Å apart. There, at one mean-value k-point, away from Γ, VASP relaxed 14 defect structures with PBEsol, and then, with r²SCAN+rVV10, the best at each charge that the defect held. A relaxation stops, often at its first step in the second functional, once it is predicted to gain under 4 meV more in the first or 8 meV in the second, and that gain is counted. One that runs out of steps may have up to 50 meV left. The size correction (after Kumagai and Oba) uses a static permittivity of 21 to 110 by axis.", "Only the nearest neighbours are listed, so longer bonds may be left out.", "The remaining notes are on the crystal's structure and ground state.", "Without spin–orbit coupling, the gap in r²SCAN+rVV10 of a compound of Pb, Bi or Po can be far wider than the real one, as it is in PbTe and Bi₂Te₃.", "With spin–orbit coupling a gap in r²SCAN+rVV10 is usually too narrow, so it needn't be nearer the real one than the gap without."], "caution": "Some of these results are doubtful; see the notes after them.", "structure": {"cell": {"a": 11.651, "b": 4.084, "c": 11.366}, "sites": [["Bi", "4c", 0.0131, 0.25, 0.1656], ["Bi", "4c", 0.3387, 0.25, 0.9627], ["Se", "4c", 0.0526, 0.25, 0.6337], ["Se", "4c", 0.2217, 0.25, 0.2994], ["S", "4c", 0.3815, 0.25, 0.5546]], "relaxed_in": "r²SCAN+rVV10", "starting_structure": "a calculated one from the Materials Project"}, "values": {"host_band_gap_eV": 1.54, "stable_charges": [2, -2], "further_charges_may_be_stable": true, "transition_levels": [{"charges": "+2/-2", "above_valence_band_eV": 1.27, "below_conduction_band_eV": 0.26}]}, "ground_state": {"method": "r²SCAN+rVV10", "program": "our DFT code", "energy_above_hull_meV_per_atom": 9, "magnetic_order": "none"}, "notes_on_the_results": {"notes": ["VASP then ran HSE06 on five of the defect's structures and on the perfect cell, with the atoms held. Those are the states that were stable in r²SCAN or might become so, and the hybrid hasn't tested any other charge. The valence-band top is the perfect cell's highest level, moved by r²SCAN's step from its k-point to the true top, and the gap of 1.5 eV is HSE06's by our DFT code. These values leave out spin–orbit coupling, which narrows the ground state's gap by 0.47 eV.", "As the Fermi level rises through the gap, the defect's charge goes from +2 to −2. (+2/−2) lies 1.27 eV above the valence-band top and 0.26 eV below the conduction-band bottom. It takes more than one electron at once (negative U), and there the charge +1 lies 0.21 eV higher, 0 lies 0.03 eV higher and −1 lies 0.24 eV higher.", "Counting from the valence-band top, the study from r²SCAN+rVV10's energies, in the same gap, has (+2/0) at 1.18 eV; (0/−2) at 1.23 eV.", "At a charge of +2, its 3 nearest Bi (at first 2.70 to 2.93 Å away) move about 0.3 Å outwards. At a charge of −2, one Bi atom nearby moves 1.2 Å towards the site, and then has 2 S at 2.77 to 3.13 Å, 1 Se at 2.99 Å and 2 Bi at 3.29 to 3.33 Å.", "That near the conduction-band bottom, and at so high a charge, (+2/−2) may not lie in the gap at all, given the error of the correction for the cell's size.", "The remaining notes are on the crystal's structure and ground state.", "The crystal lies 9 meV per atom above another structure of this formula, one built by analogy with a form of Bi₂Te₂S, in space group R-3m.", "The ground state's band edges weren't searched for again with spin–orbit coupling, so its gap with that may be too wide."]}, "run_times": {"this_property": ["Our DFT code, r²SCAN single point, 2 runs (20 atoms): 18 s (20 k-points) and 24 s (84 k-points) on 4 vCPUs.", "Our DFT code, r²SCAN single point with band energies, 3 runs (20 atoms, 20 k-points): from 26 s (bands at 24 k-points) to 33 s (bands at 18 k-points) on 4 vCPUs (Intel Xeon), summing to 91 s.", "Our DFT code, HSE06 single point with band energies (20 atoms, 32 k-points, bands at 4 k-points): 3.4 min on 32 vCPUs (AMD EPYC).", "Our DFT code, r²SCAN single point with band energies (20 atoms, 63 k-points, bands at 4 k-points): 36 s on 4 vCPUs (AMD EPYC).", "Our DFT code, r²SCAN DFPT Γ-point phonons, permittivity and Born charges with their ground state (20 atoms, 40 k-points, further k-points of its own for the field's response): 3.8 min on 16 vCPUs (AMD EPYC).", "pydefect, finite-size charge corrections, 18 runs: 2 to 4 s each on 4 vCPUs (AMD EPYC), summing to 56 s.", "Its runs, timed or not, include those on the perfect crystal, and the semilocal search for the defect's structures."]}}